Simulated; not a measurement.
{"formula": "ZrTaNb2", "space_group": "P4/mmm", "property": "relaxed structure and formation energy", "method": {"name": "r²SCAN", "program": "dft", "known_error": "On alloys and other crystals with few anions or none in our tests, it missed measured formation enthalpies by 0.05 eV per atom and volumes by 1.5% on average. Its competing phases and elements may have used any of our builds. Put on one zero, their energies agreed within 0.13 meV per atom in nine of ten, but about one magnetic run in fifty ended in another state."}, "notes": ["A learned potential took the relaxation's first steps, and DFT finished it. No distortion of lower symmetry was looked for, except any that an order of spins or orbitals brings, so the crystal may be unstable against one.", "The values with spin–orbit coupling rest on a further run, with no atom moved. All the others leave it out.", "The hull is built from a list of measured and predicted phases of these elements, in the same method. Most of those were relaxed by a learned potential and then loosely by DFT, which in a few left the potential's cell as it was.", "In our tests the cohesive energies of 22 transition metals missed by 0.4 eV per atom on average, and a compound carries its elements' errors in proportion.", "The states at the Fermi level are averaged over about 0.1 eV.", "The formation energy is relative to ω-Zr (lower in r²SCAN than its usual form), bcc Ta and bcc Nb.", "Our list of phases has no other structure of this formula, so none was compared."], "structure": {"cell": {"a": 3.339, "c": 6.902}, "sites": [["Zr", "1a", 0, 0, 0], ["Ta", "1b", 0, 0, 0.5], ["Nb", "2h", 0.5, 0.5, 0.2722]], "relaxed_in": "r²SCAN", "before_relaxation": {"source": "a calculated one from the Alexandria database", "space_group": "P4/mmm", "cell": {"a": 3.349, "c": 6.915}, "sites": [["Zr", "1a", 0, 0, 0], ["Ta", "1b", 0, 0, 0.5], ["Nb", "2h", 0.5, 0.5, 0.2711]]}}, "values": {"formation_energy_eV_per_atom": 0.075, "energy_above_hull_meV_per_atom": 79, "cohesive_energy_eV_per_atom": 6.55, "band_gap_eV": 0.0, "states_at_fermi_level_per_eV_per_atom": 1.55, "unenhanced_sommerfeld_coefficient_mJ_per_K2_per_mol_of_atoms": 3.65, "density_g_per_cm3": 9.88, "volume_Å3_per_atom": 19.24, "magnetic_order": "none", "formation_energy_with_spin_orbit_eV_per_atom": 0.074, "band_gap_with_spin_orbit_eV": 0.0, "states_at_fermi_level_with_spin_orbit_per_eV_per_atom": 1.55, "dimensions_of_bonding": 3, "is_polar": false, "nearest_neighbours_Å": {"Ta–Nb": 2.84, "Zr–Nb": 3.02}, "neighbours": {"Zr": "8 Nb at 3.02 Å, 4 Zr at 3.34 Å and 2 Ta at 3.45 Å", "Ta": "8 Nb at 2.84 Å, 4 Ta at 3.34 Å and 2 Zr at 3.45 Å", "Nb": "4 Ta at 2.84 Å, 4 Zr at 3.02 Å and 5 Nb (1 at 3.15 and 4 at 3.34 Å)"}, "lowest_mixture_of_other_formulas": [{"formula": "Ta2Nb3", "space_group": "C2/m", "share_of_atoms": 0.515, "formation_energy_eV_per_atom": -0.005, "structure_is_by_analogy": true}, {"formula": "Zr", "share_of_atoms": 0.25}, {"formula": "Ta3Nb13", "space_group": "Amm2", "share_of_atoms": 0.235, "formation_energy_eV_per_atom": -0.003, "structure_is_from": "Alexandria"}], "energy_above_that_mixture_meV_per_atom": 79}, "notes_on_the_results": {"notes": ["No lower state came from starting with parallel or opposed spins."]}, "run_times": {"relaxation_and_ground_state": ["The learned potential PET-MAD, first guess at the structure, which DFT may not use (4 atoms): 13 s on 4 vCPUs (AMD EPYC).", "r²SCAN single point, 17 runs: from 6 s (4 atoms, 512 k-points, light settings) to 30 s (8 atoms, 216 k-points, spin-polarised, light settings) on 4 vCPUs, summing to 3.5 min.", "r²SCAN relaxation (4 atoms, 486 k-points, 5 steps): 22 s on 4 vCPUs (Intel Xeon).", "r²SCAN relaxation (4 atoms, 2,700 k-points, 5 steps): 10 s on 16 vCPUs (AMD EPYC).", "r²SCAN single point with band energies (4 atoms, 576 k-points, bands at 270 k-points): 10 s on 4 vCPUs (AMD EPYC).", "r²SCAN single point with density of states (4 atoms, 1,728 k-points): 12 s on 4 vCPUs (AMD EPYC).", "r²SCAN+SOC single point with density of states (4 atoms, 1,728 k-points): 16 s on 16 vCPUs (AMD EPYC).", "Together these used 25 vCPU-minutes."]}}